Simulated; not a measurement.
{"formula": "In3AsSe3", "space_group": "Pmn2_1", "property": "quasiparticle band gap", "method": {"name": "G₀W₀ from r²SCAN, without phonons or spin–orbit coupling, but for the values that name the coupling", "program": "dft", "known_error": "In our tests on 16 semiconductors with heavy atoms, none an oxide, G₀W₀ from r²SCAN missed the measured band gap by 0.2 eV on average without spin–orbit coupling, and by 0.13 with it."}, "notes": ["For the gap with spin–orbit coupling, each band edge is moved as the coupling moves it in r²SCAN.", "The DFT code gives the quasiparticle levels, and our own scripts extrapolate them in plane waves and k-points and interpolate them onto a denser mesh of k-points.", "Coordinates of k are in the reciprocal axes of the conventional cell."], "values": {"band_gap_eV": 1.2, "gap_type": "indirect, but nearly direct", "valence_top_at": "zone-boundary point k = (0, 0.5, 0)", "conduction_bottom_at": "Γ", "least_direct_gap_eV": 1.22, "least_direct_gap_at": "Γ", "numerical_error_eV": 0.06, "quasiparticle_weight_at_valence_top": 0.73, "quasiparticle_weight_at_conduction_bottom": 0.78, "gap_between_the_same_states_in_r²SCAN_eV": 0.55, "gap_between_the_same_states_with_bare_exchange_eV": 6.3, "band_gap_with_spin_orbit_eV": 1.2, "least_direct_gap_with_spin_orbit_eV": 1.22}, "structure": {"cell": {"a": 4.159, "b": 16.59, "c": 5.913}, "sites": [["In", "2a", 0, 0.0657, 0], ["In", "2a", 0, 0.3004, 0.0016], ["In", "2a", 0, 0.566, 0.0095], ["As", "2a", 0, 0.433, 0.2455], ["Se", "2a", 0, 0.1826, 0.2727], ["Se", "2a", 0, 0.7041, 0.2231], ["Se", "2a", 0, 0.9282, 0.2207]], "relaxed_in": "r²SCAN+rVV10", "starting_structure": "a calculated one from the Alexandria database"}, "ground_state": {"method": "r²SCAN+rVV10", "program": "dft", "energy_above_hull_meV_per_atom": 18, "band_gap_eV": 0.52, "magnetic_order": "none"}, "notes_on_the_results": {"notes": ["G₀W₀ starts from r²SCAN without rVV10, whose gap on this structure is 0.55 eV.", "At their nearest, the two edges' k-points lie 0.19 Å⁻¹ apart.", "On 40 k-points, with the screening and the empty bands cut off at 100 eV, G₀W₀'s gap is an unconverged 1.14 eV. Extrapolating the mesh, from 18 and 40 points, changes that by +0.04 eV. Extrapolating the basis, by runs with harder PAW files and cutoffs of up to 260 eV on a coarser mesh, and by a remainder that is fitted to higher cutoffs in small cells, changes it by +0.02 eV. The numerical error is about ±0.06 eV, mostly from the basis.", "Spin–orbit coupling changes r²SCAN's gap by under 0.02 eV."]}, "run_times": {"this_property": ["G₀W₀@r²SCAN quasiparticle energies with their ground state, 3 runs (14 atoms): from 80 s (4 k-points, 1,029 bands, 100 eV screening cutoff) to 2.9 min (4 k-points, 1,123 bands, 105 eV screening cutoff) on 4 vCPUs (Intel Xeon), summing to 6.6 min.", "G₀W₀@r²SCAN quasiparticle energies with their ground state, 2 runs (14 atoms): 48 s (18 k-points, 1,029 bands, 100 eV screening cutoff) and 92 s (4 k-points, 2,090 bands, 165 eV screening cutoff) on 16 vCPUs (AMD EPYC).", "G₀W₀@r²SCAN quasiparticle energies with their ground state, 2 runs (14 atoms): 97 s (40 k-points, 1,029 bands, 100 eV screening cutoff) and 5.0 min (4 k-points, 4,010 bands, 260 eV screening cutoff) on 60 vCPUs (Intel Xeon).", "r²SCAN+rVV10 single point with band energies, 3 runs (14 atoms, 72 k-points): from 34 s (bands at 5 k-points) to 41 s (bands at 8 k-points) on 4 vCPUs (Intel Xeon), summing to 1.8 min.", "r²SCAN single point, 2 runs (14 atoms): 18 s (24 k-points) and 41 s (100 k-points) on 4 vCPUs (AMD EPYC).", "r²SCAN single point with band energies (14 atoms, 72 k-points, bands at 82 k-points): 26 s on 16 vCPUs (AMD EPYC).", "r²SCAN single point with band energies (14 atoms, 72 k-points, bands at 4 k-points): 35 s on 4 vCPUs (AMD EPYC).", "r²SCAN+SOC single point with band energies (14 atoms, 40 k-points, with a search for the band edges over many further k-points): 23 s on 16 vCPUs (AMD EPYC).", "r²SCAN single point with band energies (14 atoms, 72 k-points, bands at 1 k-point): 35 s on 4 vCPUs (Intel Xeon).", "Together these used 8.2 vCPU-hours."]}}